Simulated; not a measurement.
{"formula": "Ta6MoIr", "space_group": "I4/mmm", "property": "surface energy and work function", "of": {"face": "(1 1 4)", "termination": "Ta6MoIr, with Ta6MoIr at 2.30 Å beneath it as cut"}, "method": {"name": "r²SCAN on a slab", "program": "dft", "known_error": "In our r²SCAN tests, work functions were 0.2 eV too low on average and up to 0.7 (37 faces of 16 crystals), and five elements' mean surface energies within 21% of measurement; compounds' are untested."}, "notes": ["The surface stress is rough: in our test on one face of a metal, it went from 0.8 to 1.9 N/m with the mesh and the thickness.", "The cut breaks 30.3 Ta–Ta (2.83 to 3.40 Å), 10.1 Ta–Ir (2.78 to 3.32 Å), 10.1 Ta–Mo (2.78 to 3.28 Å) and 3.4 Mo–Ir (3.22 Å) bonds per nm², for the two new faces together.", "The slab is bare and stoichiometric. A learned potential (PET-OMat) chose its cut and starting positions, from which r²SCAN relaxed it. A reconstruction may have been missed, and no other thickness was tried.", "The values leave out spin–orbit coupling."], "values": {"surface_energy_J_per_m2": 2.82, "work_function_eV": 4.7, "tensile_surface_stress_averaged_over_directions_N_per_m": 3.6, "outer_atoms_move_out_from_slab_middle_A": {"Ta": -0.03, "Ir": -0.22, "Mo": -0.14}}, "structure": {"cell": {"a": 4.549, "c": 13.212}, "sites": [["Ta", "4e", 0, 0, 0.2485], ["Ta", "8g", 0, 0.5, 0.1213], ["Mo", "2a", 0, 0, 0], ["Ir", "2b", 0, 0, 0.5]], "relaxed_in": "r²SCAN", "starting_structure": "a calculated one from the Alexandria database", "slab": {"atoms": 40, "thickness_A": 11.5, "surface_cell": {"a": 6.43, "b": 9.77, "gamma": 70.8}}}, "ground_state": {"method": "r²SCAN", "program": "dft", "energy_above_hull_meV_per_atom": 17, "magnetic_order": "none"}, "run_times": {"this_property": ["The learned potential PET-OMat, first guess at the structure, which DFT may not use (8 atoms): 11 s on 4 vCPUs (AMD EPYC).", "The learned potential PET-OMat, screening and relaxations of candidate slabs, 3 runs (at most 112 atoms): from 29 s (1 face) to 2.5 min (14 faces) on 16 vCPUs, summing to 3.4 min.", "r²SCAN relaxation in a fixed cell, 6 runs (cell with vacuum, 6 steps): from 20 s (16 atoms, 64 k-points) to 3.2 min (48 atoms, 24 k-points) on 16 vCPUs, summing to 7.0 min.", "r²SCAN single point, 9 runs: from 14 s (8 atoms, 2,304 k-points) to 3.1 min (8 atoms, 2,349 k-points) on 16 vCPUs, summing to 9.4 min.", "r²SCAN single point, 2 runs: 67 s (16 atoms, 144 k-points, cell with vacuum) and 75 s (8 atoms, 1,440 k-points) on 4 vCPUs (Intel Xeon).", "Together these used 5.5 vCPU-hours.", "These runs were for 6 cuts of its faces together."]}}